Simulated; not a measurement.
{"formula": "Ca2P2S6", "space_group": "P2_1/c", "property": "point defect", "of": {"defect": "Br on S's site", "site": ["S", "4e", 0.3832, 0.0067, 0.7592]}, "method": {"name": "r²SCAN supercell at one k-point, searched from several starting structures in PBEsol, corrected for its size, and set against HSE06's band edges", "program": "VASP 6.6.1, with our DFT code for the band edges and the permittivity, and pydefect 0.10.1 for the correction", "known_error": "Twenty donors' levels were 0.15 eV from measured ones on average, but the seven deeper than 0.1 eV were 0.4 off and the worst 1.4; formation energies were 0.5 eV off for Schottky and Frenkel pairs, nearly all in halides, and a like calculation of neutral oxygen vacancies was 0.8 eV off."}, "notes": ["The remaining notes are on the crystal's structure and ground state.", "The gap in r²SCAN is typically 20 to 30% too narrow, by our tests."], "caution": "Some of these results are doubtful; see the notes after them.", "values": {"host_band_gap_eV": 4.22, "stable_charges": [1, 0, -1], "transition_levels": [{"charges": "+1/0", "above_valence_band_eV": 2.22, "below_conduction_band_eV": 2.0}, {"charges": "0/-1", "above_valence_band_eV": 2.29, "below_conduction_band_eV": 1.94}], "formation_energy_with_fermi_level_at_valence_band_top_eV": {"+1": -0.54, "0": 1.68, "-1": 3.97}, "formation_energy_with_fermi_level_in_mid_gap_eV": 1.57, "growth_for_these_energies": {"favours_the_defect": "most", "chemical_potentials_from_elements_at_0_K_eV": {"Br": -1.08, "S": -0.49}, "in_equilibrium_with": ["Br₂ gas at 1000 K and 1 bar", "elemental P", "solid CaBr₂ from the Materials Project"]}, "unpaired_electrons": {"+1": 0, "0": 1, "-1": 0}, "capture_of_a_carrier": {"charge_before": 0, "captures": "hole", "zero_phonon_line_eV": 2.22, "relaxation_energy_eV": 0.95, "mean_phonon_energy_meV": 23, "huang_rhys_factor": 41.4, "classical_barrier_to_nonradiative_capture_eV": 0.42, "emission_peak_if_radiative_eV": 1.27, "emission_width_at_300_K_eV": 0.54}}, "structure": {"cell": {"a": 6.575, "b": 7.316, "c": 11.135, "beta": 124.07}, "sites": [["Ca", "4e", 0.2134, 0.1193, 0.2525], ["P", "4e", 0.1351, 0.6087, 0.0659], ["S", "4e", 0.0797, 0.1937, 0.9324], ["S", "4e", 0.2748, 0.6933, 0.9531], ["S", "4e", 0.3832, 0.0067, 0.7592]], "relaxed_in": "r²SCAN", "starting_structure": "a calculated one from the Materials Project"}, "ground_state": {"method": "r²SCAN", "program": "our DFT code", "energy_above_hull_meV_per_atom": 0, "magnetic_order": "none"}, "notes_on_the_results": {"notes": ["Charges from +1 to −1 were calculated, in a supercell of 60 atoms whose images lie 9.8 Å apart. There, at one mean-value k-point, away from Γ, VASP relaxed ten defect structures with PBEsol, and then, with r²SCAN, the best at each charge that the defect held. A relaxation stops, often at its first step in the second functional, once it is predicted to gain under 4 meV more in the first or 8 meV in the second, and that gain is counted. One that runs out of steps may have up to 50 meV left. The size correction (after Kumagai and Oba) uses a static permittivity of 8.8 to 11.6 by axis. Of three sites it is on the one that is lowest at a charge of +1, by 0.01 and 0.01 eV in PBEsol. Its other charges were started only there, and on another site its levels may differ.", "Aligned by the mean electrostatic potential, HSE06's valence-band top lies 0.41 eV below r²SCAN's, and its conduction-band bottom 0.27 eV above r²SCAN's, whose gap is 3.54 eV with the supercell's settings. Unless it is said below, a deep level stays put while those edges move, so its depth changes by that edge's shift.", "At a charge of +1, it has 1 P at 2.32 Å, where S had 1 P at 2.02 Å. At a charge of 0, with one unpaired electron and 63% of the atoms' spin on one P and one Br, it has 1 P at 2.72 Å, 2 Ca at 2.90 to 2.95 Å and 1 S at 3.26 Å, where S had 1 P at 2.02 Å and 2 Ca at 2.88 to 2.94 Å, and lies 0.5 Å off the site. At a charge of −1, it has 2 Ca at 2.81 to 2.97 Å, 1 P at 3.01 Å and 4 S at 3.17 to 3.42 Å, where S had 1 P at 2.02 Å, 2 Ca at 2.88 to 2.94 Å and 2 S at 3.49 to 3.58 Å, and lies 0.9 Å off the site.", "At a charge of 0 the defect can capture a hole from the valence-band top, which frees 2.22 eV. The atoms then move, by 5.1 amu^½ Å in mass-weighted distance, and give 0.95 eV to phonons, so the emission peaks at 1.27 eV. Of that relaxation, 0.15 eV is the correction for the cell's size, mostly for the ions' polarisation beyond it. The motion and its forces are only those within the cell. By the forces that set off that motion, the phonons' mean energy is 23 meV, and so the Huang–Rhys factor is 41. That makes the band 0.35 eV wide at half its height in the cold, and 0.54 eV at 300 K. The two states' parabolas cross 0.42 eV up, which is the classical barrier to capture without light. Any error in HSE06's gap passes into these energies. Stiff modes rule the phonons' mean energy, so the Huang–Rhys factor is a lower bound. The hole is taken from its band's edge, though by this method it first traps itself in this crystal, by 0.23 eV, which would lower the zero-phonon line by as much. In our tests in GaN, this method's emission peaks were 0.15 to 0.9 eV too low.", "Br₂ is taken as no richer than at 1000 K and 1 bar, and all else is at 0 K. With the Fermi level less than 0.54 eV above the valence-band top, or less than 0.25 eV below the conduction-band bottom, its energy is below zero, so it would form until it had pushed the Fermi level back.", "The charge 0 is stable by only 0.03 eV, which is within this method's error, so it may not be stable at all. Only the nearest neighbours are listed, so longer bonds may be left out. HSE06 often makes so wide a gap too narrow, by a few tenths of an eV or, in the widest, by over 2 eV, so levels may lie further from one edge or both than is given, and one just inside the true gap may be missed. The edges' error also passes into the formation energies of charged states, and of those with a shallow or localised carrier."]}, "run_times": {"this_property": ["Our DFT code, r²SCAN single point (20 atoms, 24 k-points): 10 s on 4 vCPUs (AMD EPYC).", "Our DFT code, HSE06 single point with band energies (20 atoms, 12 k-points, bands at 3 k-points): 85 s on 16 vCPUs (AMD EPYC).", "Our DFT code, r²SCAN single point with band energies (20 atoms, 54 k-points, bands at 4 k-points): 8 s on 16 vCPUs (AMD EPYC).", "Our DFT code, r²SCAN DFPT Γ-point phonons, permittivity and Born charges with their ground state (20 atoms, 24 k-points, further k-points of its own for the field's response): 45 s on 16 vCPUs (AMD EPYC).", "pydefect, finite-size charge corrections, 11 runs: 2 to 3 s each on 4 vCPUs (Intel Xeon), summing to 23 s.", "Its runs, timed or not, include those on the perfect crystal, and any on an element, but not those behind its hull of competing phases."]}}